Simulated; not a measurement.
{"formula": "Rb2MgCl4", "space_group": "I4/mmm", "property": "effective masses", "method": {"name": "r²SCAN+rVV10 without spin–orbit coupling or phonons, as the bare bands' conductivity masses, averaged over each edge's carriers at 300 K", "program": "The DFT code and BoltzTraP2 26.3.1", "known_error": "We have no test on bands as narrow as its holes', whose masses depend strongly on the functional, and whose real carriers often hop as small polarons, while in our tests the electrons' masses of 12 semiconductors were 8% off HSE06's."}, "notes": ["A carrier's mass is the harmonic mean over directions.", "The distance to the next band is the least at one k-point, among the states within 0.1 eV of the edge.", "Coordinates of k are in the reciprocal axes of the conventional cell.", "The remaining notes are on the crystal's structure and ground state.", "The gap of a halide in r²SCAN+rVV10 is typically 25 to 35% too narrow, by our tests."], "caution": "The crystal's structure or ground state is in some doubt; see the notes after the results.", "values": {"electron_mass_mₑ": 0.42, "electron_masses_by_direction_mₑ": {"in the ab plane": 0.41, "along c": 0.44}, "electron_density_of_states_mass_mₑ": 0.41, "effective_density_of_conduction_states_at_300_K_per_cm3": 6.6e+18, "conduction_bottom_at": "Γ", "distance_to_the_next_conduction_band_eV": 0.94, "hole_mass_mₑ": 4.5, "hole_masses_by_direction_mₑ": {"in the ab plane": 5.5, "along c": 3.4}, "hole_density_of_states_mass_mₑ": 6.8, "effective_density_of_valence_states_at_300_K_per_cm3": 4.4e+20, "valence_top_at": "zone-boundary point k = (0.5, 0.5, 0)", "distance_to_the_next_valence_band_eV": 0.0}, "structure": {"cell": {"a": 4.949, "c": 16.098}, "sites": [["Rb", "4e", 0, 0, 0.3569], ["Mg", "2a", 0, 0, 0], ["Cl", "4c", 0, 0.5, 0], ["Cl", "4e", 0, 0, 0.1558]], "relaxed_in": "r²SCAN+rVV10", "starting_structure": "a calculated one from the Materials Project"}, "ground_state": {"method": "r²SCAN+rVV10", "program": "dft", "energy_above_hull_meV_per_atom": 0, "magnetic_order": "none"}, "notes_on_the_results": {"notes": ["The remaining notes are on the crystal's structure and ground state.", "Learned potentials relaxed some other structures of this formula and put them higher, and DFT didn't calculate them, so one may still be lower."]}, "run_times": {"this_property": ["r²SCAN+rVV10 single point with band energies, 2 runs (7 atoms, 75 k-points): 6 s (bands at 38 k-points) and 6 s (bands at 39 k-points) on 4 vCPUs (AMD EPYC).", "r²SCAN+rVV10 single point with band energies, 4 runs (7 atoms, 75 k-points): from 4 s (bands at 251 k-points) to 8 s (bands at 320 k-points) on 16 vCPUs, summing to 26 s.", "BoltzTraP2, band interpolation and Boltzmann transport (7 atoms, 5 bands, 473 irreducible k-points): 14 s on 4 vCPUs (AMD EPYC).", "Together these used 8.7 vCPU-minutes."]}}